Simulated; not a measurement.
{"formula": "LiLa2TaO6", "space_group": "P2_1/c", "property": "infrared spectrum", "method": {"name": "r²SCAN, from the harmonic vibrations at Γ and the Born charges", "program": "dft", "known_error": "In our tests of r²SCAN on 200 measured infrared and Raman lines of 41 crystals, half of the frequencies were within 1.6% and nine in ten within 7%, soft ones worst, but no intensity was compared with a measurement."}, "notes": ["By symmetry, the optical modes are 12Ag + 12Bg, seen in Raman spectra alone; and 17Au + 16Bu, seen in infrared spectra alone.", "Only a few kinds of bond are examined in naming a mode's motion, so it may also stretch others.", "The lines are at their harmonic, transverse frequencies. Stability away from Γ wasn't calculated. Intensities are areas, averaged over directions and for a mole of the formula as it's written. A relative one has the largest as 100, and is null where symmetry forbids the line. Brackets give the direction of the field that is absorbed. Only the main shares of the kinetic energy are given.", "The values leave out spin–orbit coupling.", "The remaining notes are on the crystal's structure and ground state.", "In a wide-gap oxide of Ti, V, Nb, Ta, Mo or W, the gap in r²SCAN is typically 0 to 15% below the measured edge of absorption, by our tests."], "caution": "Some of these results are doubtful; see the notes after them.", "values": {"infrared_active_lines": 33, "strongest_line_cm-1": 271, "its_intensity_km_per_mol": 1229, "total_intensity_km_per_mol": 10028, "highest_polar_longitudinal_frequency_cm-1": 658, "lines": [{"frequency_cm-1": 64, "symmetry": "Au (∥ b)", "relative_intensity": 0, "raman_active": false, "kinetic_energy": "La 51%, Ta 39%"}, {"frequency_cm-1": 79, "symmetry": "Bu (⊥ b)", "relative_intensity": 0, "raman_active": false, "kinetic_energy": "La 52%, Ta 43%"}, {"frequency_cm-1": 85, "symmetry": "Au (∥ b)", "relative_intensity": 1, "raman_active": false, "kinetic_energy": "La 86%"}, {"frequency_cm-1": 98, "symmetry": "Ag", "relative_intensity": null, "raman_active": true, "kinetic_energy": "La 95%"}, {"frequency_cm-1": 104, "symmetry": "Bg", "relative_intensity": null, "raman_active": true, "kinetic_energy": "La 94%"}, {"frequency_cm-1": 117, "symmetry": "Ag", "relative_intensity": null, "raman_active": true, "kinetic_energy": "La 62%, O 38%", "motion": "stretches La–O"}, {"frequency_cm-1": 129, "symmetry": "Ag", "relative_intensity": null, "raman_active": true, "kinetic_energy": "La 93%"}, {"frequency_cm-1": 135, "symmetry": "Bu (⊥ b)", "relative_intensity": 56, "raman_active": false, "kinetic_energy": "La 43%, O 37%, Ta 20%", "motion": "stretches La–O"}, {"frequency_cm-1": 138, "symmetry": "Au (∥ b)", "relative_intensity": 5, "raman_active": false, "kinetic_energy": "Ta 74%", "motion": "shifts TaO₆ groups"}, {"frequency_cm-1": 140, "symmetry": "Bu (⊥ b)", "relative_intensity": 46, "raman_active": false, "kinetic_energy": "La 41%, Ta 36%, O 23%", "motion": "stretches La–O"}, {"frequency_cm-1": 141, "symmetry": "Bg", "relative_intensity": null, "raman_active": true, "kinetic_energy": "La 95%"}, {"frequency_cm-1": 150, "symmetry": "Au (∥ b)", "relative_intensity": 30, "raman_active": false, "kinetic_energy": "Ta 39%, La 33%, O 26%", "motion": "shifts TaO₆ groups"}, {"frequency_cm-1": 157, "symmetry": "Bu (⊥ b)", "relative_intensity": 16, "raman_active": false, "kinetic_energy": "La 39%, Ta 31%, O 28%"}, {"frequency_cm-1": 160, "symmetry": "Bg", "relative_intensity": null, "raman_active": true, "kinetic_energy": "La 81%, O 19%"}, {"frequency_cm-1": 167, "symmetry": "Au (∥ b)", "relative_intensity": 18, "raman_active": false, "kinetic_energy": "La 44%, O 38%, Ta 16%", "motion": "stretches La–O"}, {"frequency_cm-1": 170, "symmetry": "Bg", "relative_intensity": null, "raman_active": true, "kinetic_energy": "O 97%", "motion": "turns TaO₆ groups"}, {"frequency_cm-1": 195, "symmetry": "Ag", "relative_intensity": null, "raman_active": true, "kinetic_energy": "O 60%, La 40%", "motion": "turns TaO₆ groups"}, {"frequency_cm-1": 214, "symmetry": "Bg", "relative_intensity": null, "raman_active": true, "kinetic_energy": "O 93%", "motion": "turns TaO₆ groups"}, {"frequency_cm-1": 226, "symmetry": "Bu (⊥ b)", "relative_intensity": 2, "raman_active": false, "kinetic_energy": "Li 65%, O 32%"}, {"frequency_cm-1": 229, "symmetry": "Au (∥ b)", "relative_intensity": 15, "raman_active": false, "kinetic_energy": "O 66%, Ta 19%", "motion": "bends TaO₆ groups"}, {"frequency_cm-1": 235, "symmetry": "Au (∥ b)", "relative_intensity": 48, "raman_active": false, "kinetic_energy": "Li 67%, O 22%"}, {"frequency_cm-1": 243, "symmetry": "Au (∥ b)", "relative_intensity": 0, "raman_active": false, "kinetic_energy": "O 50%, Li 45%"}, {"frequency_cm-1": 243, "symmetry": "Ag", "relative_intensity": null, "raman_active": true, "kinetic_energy": "O 95%", "motion": "turns TaO₆ groups"}, {"frequency_cm-1": 248, "symmetry": "Bu (⊥ b)", "relative_intensity": 96, "raman_active": false, "kinetic_energy": "O 57%, Ta 30%", "motion": "bends TaO₆ groups"}, {"frequency_cm-1": 264, "symmetry": "Bu (⊥ b)", "relative_intensity": 27, "raman_active": false, "kinetic_energy": "Li 39%, O 37%, Ta 19%"}, {"frequency_cm-1": 270, "symmetry": "Au (∥ b)", "relative_intensity": 53, "raman_active": false, "kinetic_energy": "O 69%, Ta 18%", "motion": "bends TaO₆ groups"}, {"frequency_cm-1": 271, "symmetry": "Bu (⊥ b)", "relative_intensity": 100, "raman_active": false, "kinetic_energy": "O 44%, Li 37%"}, {"frequency_cm-1": 276, "symmetry": "Bg", "relative_intensity": null, "raman_active": true, "kinetic_energy": "O 84%, La 16%", "motion": "turns TaO₆ groups"}, {"frequency_cm-1": 281, "symmetry": "Au (∥ b)", "relative_intensity": 28, "raman_active": false, "kinetic_energy": "O 66%, Li 29%", "motion": "bends TaO₆ groups"}, {"frequency_cm-1": 288, "symmetry": "Bu (⊥ b)", "relative_intensity": 29, "raman_active": false, "kinetic_energy": "O 80%", "motion": "bends TaO₆ groups"}, {"frequency_cm-1": 294, "symmetry": "Ag", "relative_intensity": null, "raman_active": true, "kinetic_energy": "O 97%", "motion": "turns TaO₆ groups"}, {"frequency_cm-1": 310, "symmetry": "Au (∥ b)", "relative_intensity": 13, "raman_active": false, "kinetic_energy": "Li 55%, O 38%"}, {"frequency_cm-1": 315, "symmetry": "Bu (⊥ b)", "relative_intensity": 40, "raman_active": false, "kinetic_energy": "Li 50%, O 45%"}, {"frequency_cm-1": 333, "symmetry": "Bu (⊥ b)", "relative_intensity": 45, "raman_active": false, "kinetic_energy": "O 71%, Li 18%", "motion": "bends TaO₆ groups"}, {"frequency_cm-1": 333, "symmetry": "Au (∥ b)", "relative_intensity": 2, "raman_active": false, "kinetic_energy": "O 54%, Li 37%", "motion": "bends TaO₆ groups"}, {"frequency_cm-1": 344, "symmetry": "Bu (⊥ b)", "relative_intensity": 13, "raman_active": false, "kinetic_energy": "O 51%, Li 38%"}, {"frequency_cm-1": 367, "symmetry": "Ag", "relative_intensity": null, "raman_active": true, "kinetic_energy": "O 99%", "motion": "bends TaO₆ groups"}, {"frequency_cm-1": 383, "symmetry": "Au (∥ b)", "relative_intensity": 23, "raman_active": false, "kinetic_energy": "O 73%, Li 17%", "motion": "bends TaO₆ groups"}, {"frequency_cm-1": 399, "symmetry": "Bg", "relative_intensity": null, "raman_active": true, "kinetic_energy": "O 97%", "motion": "bends TaO₆ groups"}, {"frequency_cm-1": 420, "symmetry": "Ag", "relative_intensity": null, "raman_active": true, "kinetic_energy": "O 100%", "motion": "bends TaO₆ groups"}, {"frequency_cm-1": 431, "symmetry": "Ag", "relative_intensity": null, "raman_active": true, "kinetic_energy": "O 100%", "motion": "bends TaO₆ groups"}, {"frequency_cm-1": 431, "symmetry": "Bg", "relative_intensity": null, "raman_active": true, "kinetic_energy": "O 100%", "motion": "bends TaO₆ groups"}, {"frequency_cm-1": 445, "symmetry": "Au (∥ b)", "relative_intensity": 2, "raman_active": false, "kinetic_energy": "O 94%", "motion": "bends TaO₆ groups"}, {"frequency_cm-1": 451, "symmetry": "Bu (⊥ b)", "relative_intensity": 2, "raman_active": false, "kinetic_energy": "O 84%", "motion": "bends TaO₆ groups"}, {"frequency_cm-1": 481, "symmetry": "Bg", "relative_intensity": null, "raman_active": true, "kinetic_energy": "O 100%", "motion": "bends TaO₆ groups"}, {"frequency_cm-1": 518, "symmetry": "Bu (⊥ b)", "relative_intensity": 11, "raman_active": false, "kinetic_energy": "O 90%", "motion": "stretches Ta–O antisymmetrically"}, {"frequency_cm-1": 525, "symmetry": "Au (∥ b)", "relative_intensity": 28, "raman_active": false, "kinetic_energy": "O 90%", "motion": "stretches Ta–O antisymmetrically"}, {"frequency_cm-1": 531, "symmetry": "Ag", "relative_intensity": null, "raman_active": true, "kinetic_energy": "O 100%", "motion": "stretches Ta–O antisymmetrically"}, {"frequency_cm-1": 536, "symmetry": "Bu (⊥ b)", "relative_intensity": 29, "raman_active": false, "kinetic_energy": "O 92%", "motion": "stretches Ta–O antisymmetrically"}, {"frequency_cm-1": 540, "symmetry": "Au (∥ b)", "relative_intensity": 0, "raman_active": false, "kinetic_energy": "O 88%", "motion": "stretches Ta–O antisymmetrically"}, {"frequency_cm-1": 546, "symmetry": "Ag", "relative_intensity": null, "raman_active": true, "kinetic_energy": "O 100%", "motion": "stretches Ta–O antisymmetrically"}, {"frequency_cm-1": 551, "symmetry": "Bu (⊥ b)", "relative_intensity": 31, "raman_active": false, "kinetic_energy": "O 90%", "motion": "stretches Ta–O antisymmetrically"}, {"frequency_cm-1": 560, "symmetry": "Bg", "relative_intensity": null, "raman_active": true, "kinetic_energy": "O 100%", "motion": "stretches Ta–O antisymmetrically"}, {"frequency_cm-1": 591, "symmetry": "Au (∥ b)", "relative_intensity": 3, "raman_active": false, "kinetic_energy": "O 83%", "motion": "stretches Ta–O antisymmetrically"}, {"frequency_cm-1": 617, "symmetry": "Bg", "relative_intensity": null, "raman_active": true, "kinetic_energy": "O 99%", "motion": "stretches Ta–O antisymmetrically"}, {"frequency_cm-1": 736, "symmetry": "Bg", "relative_intensity": null, "raman_active": true, "kinetic_energy": "O 100%", "motion": "stretches Ta–O symmetrically"}, {"frequency_cm-1": 737, "symmetry": "Ag", "relative_intensity": null, "raman_active": true, "kinetic_energy": "O 100%", "motion": "stretches Ta–O symmetrically"}]}, "structure": {"cell": {"a": 5.625, "b": 5.774, "c": 9.723, "beta": 125.03}, "sites": [["Li", "2a", 0, 0, 0], ["La", "4e", 0.2378, 0.0498, 0.7481], ["Ta", "2d", 0.5, 0, 0.5], ["O", "4e", 0.1684, 0.1905, 0.454], ["O", "4e", 0.26, 0.7163, 0.4478], ["O", "4e", 0.354, 0.0313, 0.2602]], "relaxed_in": "r²SCAN", "starting_structure": "a calculated one from the Open Quantum Materials Database"}, "ground_state": {"method": "r²SCAN", "program": "dft", "energy_above_hull_meV_per_atom": 3, "magnetic_order": "none"}, "notes_on_the_results": {"notes": ["The second strongest line, at 248 cm⁻¹, is 96% as strong as the strongest, so a small error could make them change places.", "The Born charges, as means over directions and each element's atoms, are 1.31 for Li, 4.22 for La, 5.88 for Ta and −2.60 for O. A line's dipole needn't follow from the mean Born charges, since their principal values run from −3.74 to −1.76 for O."]}, "run_times": {"this_property": ["r²SCAN DFPT Γ-point phonons, permittivity and Born charges with their ground state (20 atoms, 36 k-points, further k-points of its own for the field's response): 46 s on 16 vCPUs (AMD EPYC)."]}}